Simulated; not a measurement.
{"formula": "PdSe", "space_group": "P4_2/mmc", "property": "orbital make-up of the electronic states", "method": {"name": "r²SCAN, with Löwdin's projections of the states", "program": "our DFT code", "known_error": "In our tests on 61 crystals, our DFT code and VASP agreed within 0.05 eV on a centre and 1 point on a share nine times in ten, but another choice of orbitals often changes a share by 10 to 60% of itself, and typically moves a centre by 0.1 eV, or by 0.3 for an early metal's d and 0.7 for a metal's p."}, "notes": ["Our DFT code projects the states on free atoms' orbitals, made orthogonal by Löwdin's method, and our own script averages over energy, so counts and shares are approximate.", "A shell's centre is the mean energy of the middle 80% of its filled states, over all its element's atoms, and its marks are the means around their 10% and 90% points. Its count includes its share of the bonds, so a formally empty shell has one too.", "Energies are from the Fermi level, and states are counted down to −12 eV, or −17 for Se 4p. A shell may have gaps between its marks, so its centre is a mean and needn't be a level. Weight in a distant band can pull a mark far out, and the centre too.", "Densities of states are of both spins, and are converged to about 5%, except beside narrow peaks and in dips. Those at the Fermi level are averaged over about 0.1 eV, so beside a steep edge they take in its tail.", "The rest of the states lies in shells that aren't named, such as most elements' outer s, or in no orbital, as between the atoms. Most metals' empty p shells aren't projected on, so their neighbours' counts and shares take in part of that weight.", "These states are calculated without spin–orbit coupling, which would split Se 4p."], "caution": "The crystal's structure or ground state is in some doubt; see the notes after the results.", "structure": {"cell": {"a": 3.674, "c": 6.481}, "sites": [["Pd", "2c", 0, 0.5, 0], ["Se", "2e", 0, 0, 0.25]], "relaxed_in": "r²SCAN", "starting_structure": "a calculated one from the Alexandria database"}, "values": {"filled_shells": {"Pd 4d": {"electrons_per_atom": 9.0, "centre_eV": -2.33, "lower_mark_eV": -4.7, "upper_mark_eV": -0.8}, "Se 4p": {"electrons_per_atom": 4.4, "centre_eV": -3.23, "lower_mark_eV": -5.4, "upper_mark_eV": -0.5}}, "states_at_the_fermi_level_per_eV_per_atom": 0.19, "mean_states_per_eV_per_atom_in_ranges_from_the_fermi_level": {"−1.5 to 0 eV": 1.2, "−0.3 to 0 eV": 0.66, "0 to 0.3 eV": 0.077, "0 to 1.5 eV": 0.21}, "shares_at_the_fermi_level_percent": {"Se 4p": 47, "Pd 4d": 46, "the rest": 7}, "states_at_the_fermi_level_per_eV_per_atom_of_its_element": {"Pd 4d": 0.18, "Se 4p": 0.18}}, "ground_state": {"method": "r²SCAN", "program": "our DFT code", "energy_above_hull_meV_per_atom": 34, "magnetic_order": "none"}, "notes_on_the_results": {"notes": ["Within 1.5 eV of the Fermi level the density of states, per eV and atom and averaged over about 0.1 eV, is highest (1.72) at −1.10 eV. It stays above half of that from −1.53 to −0.23 eV, which reaches beyond those 1.5 eV. Within 1.5 eV of the Fermi level it is lowest (0.058) at +0.25 eV.", "The remaining notes are on the crystal's structure and ground state.", "The crystal lies 34 meV per atom above another structure of this formula, a measured one (COD 8101145) in space group P4_2/mbc."]}, "run_times": {"this_property": ["Our DFT code, r²SCAN single point with density of states (4 atoms, 600 k-points, 3,240-point k-mesh for the density of states): 30 s on 4 vCPUs (AMD EPYC)."]}}